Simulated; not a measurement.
{"formula": "CaSi6N8", "space_group": "Imm2", "property": "spin–orbit splittings at the band edges", "method": {"name": "r²SCAN with spin–orbit coupling", "program": "dft", "known_error": "In our tests on 11 semiconductors with no atom heavier than tellurium, r²SCAN's split-off energies were typically 5% under the measured ones (in Carrier and Wei, arXiv:cond-mat/0403409), while its gaps are usually too narrow, and its spin splittings have had only one test against measurement (Sakano et al., arXiv:1205.3005)."}, "notes": ["The bands, and so the gap, were made self-consistent with spin–orbit coupling, with no atom moved.", "Coordinates of k are in the reciprocal axes of the conventional cell.", "The remaining notes are on the crystal's structure and ground state.", "The gap in r²SCAN is typically 20 to 30% too narrow, by our tests."], "values": {"r²SCAN_gap_without_the_coupling_eV": 3.7, "r²SCAN_gap_with_the_coupling_eV": 3.7, "valence_top_at": "zone-boundary point k = (0.5, 0, 0.5)", "conduction_bottom_at": "zone-boundary point k = (0, 1, 0)", "valence_spin_splitting_meV": 0, "valence_spin_splitting_coefficient_α_eV_Å": "under 0.05", "conduction_spin_splitting_meV": 0, "conduction_spin_splitting_coefficient_α_eV_Å": "under 0.05"}, "structure": {"cell": {"a": 7.905, "b": 9.228, "c": 4.811}, "sites": [["Ca", "2a", 0, 0, 0], ["Si", "4d", 0, 0.3723, 0.4397], ["Si", "8e", 0.2025, 0.3386, 0.9307], ["N", "4c", 0.2112, 0, 0.3553], ["N", "4d", 0, 0.3154, 0.7854], ["N", "8e", 0.1803, 0.3016, 0.2839]], "relaxed_in": "r²SCAN", "starting_structure": "a guess, made by putting other elements into another crystal's structure, and relaxing or resizing it with learned potentials"}, "ground_state": {"method": "r²SCAN", "program": "dft", "energy_above_hull_meV_per_atom": 43, "magnetic_order": "none"}, "notes_on_the_results": {"notes": ["Without the coupling, neither edge is a threefold level that lies clear of the other bands, so no split-off energy is given.", "Spins at the valence edge: the band's two branches lie within 1 meV of each other. Near the zone-boundary point k = (0.5, 0, 0.5) they have no splitting that is linear in k, or one with a coefficient under 0.05 eV Å.", "Spins at the conduction edge: the band's two branches lie within 1 meV of each other. Near the zone-boundary point k = (0, 1, 0) they have no splitting that is linear in k, or one with a coefficient under 0.05 eV Å."]}, "run_times": {"this_property": ["r²SCAN+SOC single point with band energies (15 atoms, 72 k-points, with a search for the band edges over many further k-points): 32 s on 16 vCPUs (AMD EPYC)."]}}